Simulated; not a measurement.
{"formula": "BaSbTe2F", "space_group": "P4/nmm", "property": "refractive index and optical absorption", "method": {"name": "r²SCAN with spin–orbit coupling, by independent particles, with the shift that would give HSE06's gap without the coupling, and without excitons, local fields or phonons", "program": "dft"}, "notes": ["Optical spectrum by independent particles, in the DFT code with r²SCAN and spin–orbit coupling, on the structure that r²SCAN+rVV10 relaxed, without excitons, local fields or phonons. Each transition is smeared by 0.1 eV, which limits how well an onset is placed.", "The remaining notes are on the crystal's structure and ground state.", "The ground state's two gaps alone don't show whether spin–orbit coupling has inverted the bands.", "Without spin–orbit coupling, a narrow gap in r²SCAN+rVV10 of a compound of Sb, Te, Hg or Tl can be too wide as well as too narrow.", "With spin–orbit coupling a gap in r²SCAN+rVV10 is usually too narrow, unless the bands are inverted, so it needn't be nearer the real one than the gap without."], "caution": "Some of these results are doubtful; see the notes after them.", "values": {"refractive_index_at_589_nm": null, "onset_of_direct_absorption_at_1_per_μm_eV": null}, "structure": {"origin_choice": 2, "cell": {"a": 4.387, "c": 15.736}, "sites": [["Ba", "2c", 0.25, 0.25, 0.0946], ["Sb", "2c", 0.25, 0.25, 0.6269], ["Te", "2c", 0.25, 0.25, 0.3991], ["Te", "2c", 0.25, 0.25, 0.8018], ["F", "2a", 0.75, 0.25, 0]], "relaxed_in": "r²SCAN+rVV10", "starting_structure": "a guess, made by putting other elements into a structure that a learned potential had relaxed, and scaling its cell"}, "ground_state": {"method": "r²SCAN+rVV10", "program": "dft", "energy_above_hull_meV_per_atom": 39, "magnetic_order": "none"}, "notes_on_the_results": {"notes": ["Since the unshifted direct gap with the coupling is so narrow, none of the figures in these notes is given as a value.", "Every transition is moved up by 0.07 eV, which without the coupling would make the least direct gap 0.28 eV, as in HSE06. The coupling narrows r²SCAN's least direct gap by 0.15 eV, to 0.05 eV, which the shift makes 0.13 eV. It narrows r²SCAN's band gap by 0.15 eV, and the same change turns the 0.27 eV in HSE06 into 0.13 eV.", "Averaged over polarisations, absorption reaches 1 per μm (10⁴ cm⁻¹) at 0.18 eV, which is 0.05 eV above the band gap of 0.13 eV, and 10 per μm at 0.46 eV. At 589 nm (2.10 eV) it is 45 per μm.", "Some polarisation reaches 1 per μm at 0.17 eV, and at 0.55 eV all of them do, a spread of 0.38 eV. By axis, it is first reached at 0.17 eV across c and 0.55 eV along c.", "Up to 7 eV, the mean ε₂ has peaks of 87 at 0.7 eV, 10 at 3.5 eV and 5.8 at 6.3 eV.", "With the ions held, the mean permittivity is 68.61 in the static limit, for a long-wave index of 8.28 and a birefringence of 6.547. At 589 nm the mean refractive index is 1.40 (1.22 across c and 3.39 along c), with a birefringence of 2.171. That photon's energy lies above the direct gap, so the index there is the real part of a complex one, and can change fast with the wavelength. The mean index rises by 0.5214 from 656 to 486 nm, for an Abbe number of 0.8, which doesn't count, since the crystal absorbs at or near those wavelengths.", "Sunlight (AM1.5G) offers 69.0 mA/cm² above the band gap of 0.13 eV, of which a film 500 nm thick on a mirror, with no reflection at its front, absorbs 69.0. With only the radiative loss of a perfect absorber with that gap, the film's efficiency would be 0.4%.", "Without the coupling, by the same functional and shift, absorption would reach 1 per μm at 0.28 eV, which is 0.01 eV above its band gap of 0.27 eV; the spread between polarisations would be 0.39 eV; at 589 nm the absorption would be 46 per μm and the index 1.11; the film's efficiency would be 4.0%.", "The shift exceeds the unshifted direct gap with the coupling, so the strength of the absorption near the edge is uncertain. With the coupling the unshifted direct gap is under 0.15 eV. In this sum one k-point at so narrow a gap stands for its whole cell of the mesh, or is missed, so the absorption near the edge and the permittivity can be out several times over."], "on_the_method": {"known_error": "Our tests don't cover a spectrum that fails its checks."}}, "run_times": {"this_property": ["r²SCAN single point, 2 runs (10 atoms): 7 s (32 k-points) and 10 s (144 k-points) on 4 vCPUs (AMD EPYC).", "r²SCAN single point with band energies, 4 runs (10 atoms, 72 k-points): from 11 s (bands at 20 k-points) to 16 s (bands at 62 k-points) on 4 vCPUs (AMD EPYC), summing to 53 s.", "HSE06 single point with band energies, 6 runs (10 atoms, 50 k-points): from 27 s (bands at 1 k-point) to 41 s (bands at 10 k-points) on 16 vCPUs (AMD EPYC), summing to 3.7 min.", "r²SCAN+SOC single point with band energies (10 atoms, 50 k-points, with a search for the band edges over many further k-points): 69 s on 16 vCPUs (AMD EPYC).", "r²SCAN+SOC ground state and band symmetries (10 atoms, 72 k-points): 54 s on 16 vCPUs (AMD EPYC).", "r²SCAN+SOC single point with independent-particle optics (10 atoms, 144 k-points, 3,888-point k-mesh for the optics, 128 empty bands): 25 min on 32 vCPUs (AMD EPYC).", "r²SCAN single point with independent-particle optics (10 atoms, 144 k-points, 3,888-point k-mesh for the optics, 64 empty bands): 2.4 min on 16 vCPUs (AMD EPYC).", "r²SCAN single point with independent-particle optics (10 atoms, 128 k-points, 64 empty bands): 45 min on 4 vCPUs (AMD EPYC).", "Together these used 18 vCPU-hours."]}}